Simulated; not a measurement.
{"property": "binding of a point defect to a dislocation", "host": "GaN", "host_structure": "wurtzite", "dislocation": "threading mixed (a+c) dislocation", "burgers_vector": "1/3⟨11-23⟩, 6.08 Å long", "line": "[0001]", "glide_plane": "{1-100}", "form": "a bonding from a further search, split or spread over 8 Å", "defect": "Ga vacancy", "series": ["Substitutes for Ga, and its vacancy, at the threading mixed (a+c) dislocation in GaN, by defect", "Ga vacancy at the dislocations of GaN, by dislocation"], "definition": "The defect's energy in the perfect crystal less that at its best place found at the core, each over the same cell without it, so that a positive value means attraction. The defect is defined by the atoms added and removed, and may take any shape. The main value has the Fermi level at the middle of each method's own gap, and on each side the charge that HSE06 makes stable there, among those found. The cores' own bands keep their filling.", "cell": "A periodic cell of 672 atoms, 10.4 Å long along the line, has two straight dislocations of opposite sign. Each lies 17 Å from the nearest other, and the cell was strained to cancel its mean stress, except along the line. One dislocation takes the defect.", "method": "Plane-wave PAW DFT in our DFT code, at 0 K, with no vibrations or spin–orbit coupling. Every run has a cutoff of 330 eV (the middle of its fade, and below the program's default for many elements) and Gaussian smearing of 0.01 eV. r²SCAN relaxed the structures, at its own lattice. The values in HSE06 and a dielectric-dependent r²SCAN hybrid (18.4% exact exchange, which is 1/ε∞ in r²SCAN) are single points on those. Each supercell's energy follows our DFT code's search for lower electronic states, magnetic ones included. The reference is a perfect supercell of 672 atoms with the same length along the line. Forces are under 0.02 eV/Å, at the k-point (¼, ¼, ¼). Charged cells have Kumagai and Oba's correction, with r²SCAN's static permittivity (a mean of 9.9), and the two cells are aligned by the potential at the atoms farthest from the cores. A charge counts only where our own test finds its carriers bound to the defect, and not spread through the cell or along a core. A carrier that only a hybrid's own relaxation would trap is missed.", "search": "At the core the learned potential PET-MAD made 64 relaxations, from unlike sites and from random leaps. At each charge of the main search another learned potential relaxed 44 starts. In 192 more in all, a neighbour had filled the vacancy. DFT relaxed 51 structures: the lowest of those and some sites picked for their strain or bonding, and at other charges its own lowest and some with a bond opened. The perfect crystal was searched likewise, with 13 in DFT.", "known_errors": "This kind of calculation missed its small check against measurements. In Si, r²SCAN binds neutral O 44% and neutral B 90% more strongly than measured, and neutral Au 53% more weakly, though measurements average over sites. A weaker check of sites, mostly against images of nitride alloys, passed with 9 of 10: in eight cases in GaN, AlN and diamond (four from one experiment) r²SCAN puts the solute on the observed side of the core, as its size alone would, and in GaN it picks the dislocation that gathers more Al, but not the one that gathers more Mg. Binding energies in other hosts, and the charge levels, are unchecked. In 15 repeats, a cell with 1.8 times the atoms changed r²SCAN's binding by 0.025 eV (3%) on average, and by up to 0.08 eV (20%) for a charged dopant in GaAs. In 5, a longer line changed it by 0.016 eV (1%) on average. In 29 random cases, two searches from different seeds, one twice as wide and neither with exchanges of atoms, gave main values within 0.05 eV in 25. For a vacancy and an interstitial in SiC they differed by 0.6 and 0.7 eV (19 and 66%). In 6 cases the energy at some charge differed by over 0.1 eV, so the other charges and the levels are less sure. On 67 bindings in 14 semiconductors, r²SCAN in VASP differed by 0.024 eV (2%) on average, and at most by 0.18 eV (43%), for Cu in InP. That leaves out five in which VASP ended in another spin state, and those in which it gave no value. In 58 tests of r²SCAN, PBEsol and RPBE on small cells, these settings gave forces within 0.5% of those at 600 eV with the default cores.", "doubts": ["Some of these results are doubtful; see the notes after them."], "charge": {"at_the_core": 1, "in_the_perfect_crystal": -1}, "binding_energy_eV": {"r²SCAN": 5.09, "HSE06": 5.89, "dielectric-dependent r²SCAN hybrid": 5.3}, "by_charge": {"+3": {"r²SCAN at the core": "3 Ga + 2 N at 1.98–2.35 Å from the defect's middle, 0.0 μB, but not stable while the clean core is neutral, so the core itself may hold these carriers", "r²SCAN in the perfect crystal": "1 N + 3 Ga at 2.09–2.31 Å from the defect's middle, 0.0 μB"}, "+2": {"r²SCAN at the core": "3 Ga at 1.76–2.08 Å from the defect's middle, 1.0 μB, but not stable while the clean core is neutral, so the core itself may hold these carriers", "r²SCAN in the perfect crystal": "3 Ga + 1 N at 2.02–2.12 Å from the defect's middle, 1.0 μB, and metastable, as freeing carriers to a band gains 0.17 eV"}, "+1": {"r²SCAN at the core": "3 Ga at 1.64–1.86 Å from the defect's middle, 0.0 μB", "r²SCAN in the perfect crystal": "4 N at 2.19–2.20 Å from the defect's middle, 0.0 μB", "binding_eV": {"r²SCAN": 6.4, "HSE06": 6.92}}, "0": {"r²SCAN at the core": "3 N at 1.35–1.99 Å from the defect's middle, 1.0 μB", "r²SCAN in the perfect crystal": "4 N at 2.13–2.14 Å from the defect's middle, 3.0 μB", "binding_eV": {"r²SCAN": 5.16}}, "−1": {"r²SCAN at the core": "3 N at 1.40–1.98 Å from the defect's middle, 0.0 μB", "r²SCAN in the perfect crystal": "4 N at 2.06–2.18 Å from the defect's middle, 2.0 μB", "binding_eV": {"r²SCAN": 5.11, "HSE06": 5.48}}, "−2": {"r²SCAN at the core": "3 N at 1.73–1.99 Å from the defect's middle, 1.0 μB", "r²SCAN in the perfect crystal": "4 N at 2.11–2.18 Å from the defect's middle, 1.0 μB", "binding_eV": {"r²SCAN": 4.16, "HSE06": 4.18}}, "−3": {"r²SCAN at the core": "2 N at 1.71–2.02 Å from the defect's middle, 0.0 μB", "r²SCAN in the perfect crystal": "4 N at 2.09–2.17 Å from the defect's middle, 0.0 μB", "binding_eV": {"r²SCAN": 3.68, "HSE06": 3.71}}}, "charge_levels": {"about": "Transitions between the charges that count, in eV above the perfect crystal's valence edge, so with no shallow, hydrogen-like ones. HSE06 has only the charges that r²SCAN makes stable, or nearly so, in or near its gap, at the core or in the crystal. The core's are given only within the window in which the clean core stays neutral, as judged by the clean array's bands and by opening or forming a bond to trap two carriers, with like trials of one.", "r²SCAN": {"crystal's_gap": 2.37, "in_the_perfect_crystal": {"+3/0": 0.07, "0/−1": 1.0, "−1/−2": 1.33, "−2/−3": 1.77}, "at_the_core": {"+1/−1": 1.17}}, "HSE06": {"crystal's_gap": 3.21, "in_the_perfect_crystal": {"+3/0": 0.79, "0/−1": 1.47, "−1/−2": 1.78, "−2/−3": 2.27}, "at_the_core": {"+1/−1": 1.81}}}, "by_place": {"about": "r²SCAN's binding at each unlike place that it relaxed, with the charge −3 there and in the perfect crystal. It leaves out 3 where the defect didn't hold that charge or the other dislocation changed, which may be lower. A vacancy that hopped has no volume here.", "columns": ["x from the core's middle (Å)", "y", "the clean site's volume (% over the crystal's)", "nearest atoms", "binding (eV)"], "rows": [[0.3, 4.6, null, "2 N at 1.71–2.02 Å from the defect's middle", 3.68], [0.5, -3.9, 16.0, "3 N at 2.21–2.62 Å from the defect's middle", 2.63], [-9.2, 9.7, 0.1, "4 N at 2.10–2.19 Å from the defect's middle", 0.2, "between the dislocations"]]}, "structures_in_r²SCAN": {"about": "Of the main states. Atoms are given in Å from the middle of the defect, with z along the line, and at the core y normal to {1-100}. The crystal's nearest neighbours are 1.95 Å apart.", "clean_core": {"period_ang": 5.18, "in_5.18_ang_of_line": {"rings_of_3_4_5_or_7_atoms": {"4": 2}, "atoms_without_their_four_usual_neighbours": {"Ga bonded to 3 N": 2, "N bonded to 3 Ga": 2}}, "shortest_and_longest_bonds_ang": {"Ga–N": [1.84, 2.31]}, "least_and_greatest_bond_angle_deg": [81, 143]}, "at_the_core": {"ang_from_the_core's_middle": 5.5, "side": "the extra half-plane's (compressed)", "nearest_atoms": "3 Ga at 1.64–1.86 Å from the defect's middle", "moment_added_to_the_cell_muB": 0.0, "charge_correction_eV": 0.04, "shape": "An atom of the other element has filled the vacancy, which leaves an antisite and a vacancy of that element.", "atoms": ["Ga 1.45 -0.76 0.11", "Ga 0.28 0.08 -1.82", "Ga 0.23 1.71 0.70", "N -1.64 -0.42 1.45", "N -1.30 -0.87 -1.97", "N 1.51 -0.85 2.04", "Ga -2.71 -0.01 -1.12", "N -2.82 -0.08 0.92", "N 1.20 -2.60 -0.79", "N -1.41 2.63 0.37", "N 0.14 1.84 -2.52", "N 1.70 2.69 -0.13", "N 0.13 1.76 2.65", "Ga 0.16 -0.06 3.19", "N 3.15 -0.03 -0.51", "N -1.59 -0.70 2.70", "Ga -0.47 -3.36 -0.29", "Ga -1.36 2.69 -1.58"]}, "in_the_perfect_crystal": {"nearest_atoms": "4 N at 2.06–2.18 Å from the defect's middle", "ang_off_its_site": 0.0, "host_atoms_that_moved_over_0.3_bonds": 0, "moment_added_to_the_cell_muB": 2.0, "charge_correction_eV": 0.06, "atoms": ["N 0.02 0.01 2.06", "N -1.71 -0.99 -0.72", "N 1.78 -1.02 -0.73", "N 0.00 2.05 -0.73", "Ga -1.55 -0.90 2.53", "Ga 1.56 -0.90 2.56", "Ga 0.00 1.80 2.56", "Ga -3.14 -0.01 -0.02", "Ga -1.58 -2.71 -0.02", "Ga -1.59 -0.92 -2.58", "Ga 1.56 -2.77 0.01", "Ga -1.62 2.74 0.01", "Ga 3.19 0.02 0.02", "Ga 1.61 2.75 0.02", "Ga 1.57 -0.91 -2.63", "Ga -0.01 1.81 -2.63", "N -0.01 0.00 -3.27"]}}, "notes_on_the_results": {"doubts": ["Atoms over two bonds from the defect moved by up to 0.6 Å, so the core has shifted or been rebuilt, and the value holds for one defect in each 10 Å of line."]}, "run_times": ["r²SCAN relaxation of the host alone in the dipole's cell, with a search for lower electronic states, in our DFT code (672 atoms): 1,044 s on 32 vCPUs (AMD EPYC).", "a search of a defect's sites and shapes, with the learned potential PET-MAD, 2 runs (672 atoms): 213 to 524 s each on 16 vCPUs (AMD EPYC).", "r²SCAN relaxation of the defect in the dipole's cell, with a search for lower electronic states, in our DFT code, 21 runs (671 atoms): 992 to 10,101 s each on 32 vCPUs (AMD EPYC, Intel Xeon).", "relaxations with a learned potential, and not DFT, 26 runs (671 atoms): 6 to 23 s each on one shared H100.", "r²SCAN relaxation of the defect in the dipole's cell, with a search for lower electronic states, in our DFT code, 30 runs (671 atoms): 40 to 314 s each on one H100.", "HSE06 single point of the defect in the dipole's cell, with a search for lower electronic states, in our DFT code, 6 runs (671 atoms): 84 to 96 s each on one H100.", "HSE06 single point of the host alone in the dipole's cell, with a search for lower electronic states, in our DFT code (672 atoms): 86 s on one H100.", "r²SCAN relaxation of carriers that the clean core traps, in the dipole's cell, with a search for lower electronic states, in our DFT code, 10 runs (672 atoms): 954 to 6,471 s each on 32 vCPUs (AMD EPYC, Intel Xeon).", "r²SCAN relaxation of the host after the guest has left, in the dipole's cell, with a search for lower electronic states, in our DFT code (672 atoms): 1,127 s on 32 vCPUs (AMD EPYC).", "HSE06 single point of carriers that the clean core traps, in the dipole's cell, with a search for lower electronic states, in our DFT code, which lacked memory, which ended unfinished: 1,293 s on 60 vCPUs (Intel Xeon).", "HSE06 single point of carriers that the clean core traps, in the dipole's cell, with a search for lower electronic states, in our DFT code (672 atoms): 4,823 s on 32 vCPUs (Intel Xeon).", "dielectric-dependent r²SCAN hybrid single point of the defect in the dipole's cell, with a search for lower electronic states, in our DFT code (671 atoms): 111 s on one H100.", "dielectric-dependent r²SCAN hybrid single point of the host alone in the dipole's cell, with a search for lower electronic states, in our DFT code (672 atoms): 103 s on one H200.", "r²SCAN relaxation of the host alone in the perfect supercell, with a search for lower electronic states, in our DFT code (672 atoms): 531 s on 32 vCPUs (AMD EPYC).", "r²SCAN relaxation of the defect in the perfect supercell, with a search for lower electronic states, in our DFT code, 6 runs (671 atoms): 727 to 14,250 s each on 32 vCPUs (AMD EPYC, Intel Xeon).", "r²SCAN relaxation of the defect in the perfect supercell, with a search for lower electronic states, in our DFT code, 7 runs (671 atoms): 38 to 242 s each on one H100.", "HSE06 single point of the defect in the perfect supercell, with a search for lower electronic states, in our DFT code (671 atoms): 89 s on one H100.", "HSE06 single point of the host alone in the perfect supercell, with a search for lower electronic states, in our DFT code (672 atoms): 81 s on one H100.", "HSE06 single point of the defect in the perfect supercell, with a search for lower electronic states, in our DFT code, 5 runs (671 atoms): 81 to 95 s each on one H200.", "dielectric-dependent r²SCAN hybrid single point of the defect in the perfect supercell, with a search for lower electronic states, in our DFT code (671 atoms): 157 s on one H200.", "dielectric-dependent r²SCAN hybrid single point of the host alone in the perfect supercell, with a search for lower electronic states, in our DFT code (672 atoms): 99 s on one H200."]}